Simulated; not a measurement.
{"material": "amorphous Si₇₀Y₁₈B₁₂ oxynitride with 57% N", "family": "silicate glasses and oxynitrides", "design": {"base": "Si", "second": "Y", "second_percent": 18, "third": "B", "third_percent": 12, "fourth": null, "fourth_percent": 0, "nitrogen": 57}, "nominal_atomic_percent": {"B": 4.92, "N": 33.64, "O": 25.37, "Si": 28.69, "Y": 7.38}, "method": "One cell of this glass, which learned potentials quenched from the melt and DFT then relaxed. One cell's values scatter about the glass's. Springs kept the hot anions from pairing. So fast a quench leaves more disorder than a real glass has, and the composition may really crystallise or unmix. VASP then calculated the cells in r²SCAN+rVV10 at one k-point, without spin. A cell counts as relaxed if no force is over 0.15 eV/Å. A learned potential proposes how the ions follow a strain or a field, and directions in which it slides are pinned. That can leave one cell's modulus a fifth too high. The moduli are Voigt's averages, an upper bound. Neighbours are counted within 1.32 times the cation's usual distance to its three nearest anions, and their means are over the cations. The mean bond length averages each kind of bond's median. The formation energy is from the elements' crystals and molecules, whose runs had their own cutoff and k-meshes, with no correction. The electrons' responses are plain r²SCAN's. The spectrum is of independent electrons on a finer mesh, with the empty bands raised by HSE06's shift. Tauc's line is fitted where α is 30,000 to 200,000 per cm, and no gap is given where it ends well below the cells' lowest transitions. The index is at 633 nm, from ε∞ in a finite field, with that spectrum's dispersion.", "check_against_measurements": {"summary": "Against measurements on dense films and bulk glasses of oxides and oxynitrides, this method's mean error, and its root-mean-square error in a change, were: density 1% low and 5% (45 cases); Young's modulus 18% low and 21% (29 cases); index 1% high and 3% (34 cases); dielectric constant κ 3% low and 37% (76 cases); Tauc gap 13% low and 23% (31 cases, and 1 with no value). Over amorphous materials of all sorts, they were 1% high and 2% for 50 bond lengths, and 1% high and 13% for 53 coordination numbers. No formation energy or thermal conductivity was compared.", "properties": {"density": {"bar": "met", "least_change_taken_as_resolved": "12%"}, "Young's modulus": {"bar": "missed, with an error in a change of 21% (23% among films), against a bar of 11% and 64% for predicting no change", "least_change_taken_as_resolved": "26%"}, "refractive index": {"bar": "missed, with an error in a change of 4.1% among films, against a bar of 3.5% and 19% for predicting no change", "least_change_taken_as_resolved": "7%"}, "dielectric constant κ": {"bar": "missed, with an error in a change of 37% (45% among films), against a bar of 15% and 90% for predicting no change", "least_change_taken_as_resolved": "57%"}, "Tauc gap": {"bar": "missed, with an error in a change of 23%, against a bar of 9% and 39% for predicting no change", "least_change_taken_as_resolved": "26%"}, "mean bond length": {"bar": "missed, with an error in a change of 2.7% among films, against a bar of 2% and 22% for predicting no change", "least_change_taken_as_resolved": "4%"}, "mean coordination number": {"bar": "missed, with an error in a change of 13% (15% among films), against a bar of 10% and 69% for predicting no change", "least_change_taken_as_resolved": "17%"}}}, "caution": "Some of these results are doubtful; see the notes after them.", "atoms_in_the_cell": {"B": 5, "N": 33, "O": 26, "Si": 28, "Y": 8}, "density_g_per_cm3": 3.279, "youngs_modulus_gpa": 149.982, "mean_coordination": 4.317, "mean_bond_length_angstrom": 1.872, "formation_energy_ev_per_atom": -2.015, "bulk_modulus_gpa": 102.367, "shear_modulus_gpa": 59.715, "failures": [], "structure_from_the_learned_potential": {"cubic_cell_side_angstrom": 10.735, "positions_angstrom": {"B": [[2.656, 10.502, 2.221], [1.011, 8.852, 6.72], [9.625, 4.102, 7.265], [5.559, 10.095, 4.712], [3.954, 5.745, 2.901]], "N": [[2.872, 9.317, 2.696], [4.715, 5.898, 4.14], [2.034, 9.539, 7.472], [8.024, 6.178, 10.205], [2.517, 1.052, 1.88], [6.949, 3.983, 4.392], [6.934, 10.062, 5.079], [10.303, 9.889, 10.629], [6.259, 2.922, 1.86], [8.873, 0.047, 8.257], [8.977, 3.495, 2.289], [2.972, 1.283, 6.374], [3.223, 6.202, 7.643], [9.343, 2.749, 7.881], [7.624, 9.352, 10.367], [0.913, 3.129, 3.537], [9.799, 3.957, 5.856], [1.766, 2.899, 9.986], [7.037, 3.681, 9.02], [10.033, 1.126, 5.865], [5.023, 10.4, 0.415], [9.67, 3.868, 10.348], [4.728, 0.519, 4.489], [3.268, 0.814, 9.232], [9.34, 10.076, 3.666], [1.383, 5.189, 5.615], [0.494, 9.235, 5.421], [8.606, 1.534, 10.48], [0.701, 7.972, 1.832], [5.895, 2.026, 6.726], [9.578, 5.405, 7.951], [0.754, 7.435, 7.167], [0.033, 1.696, 1.393]], "O": [[5.638, 5.064, 0.188], [0.782, 5.419, 9.652], [4.086, 4.588, 2.188], [8.661, 7.963, 7.512], [5.899, 1.32, 9.293], [0.816, 1.071, 8.135], [8.956, 7.865, 1.418], [3.084, 6.692, 2.48], [2.803, 8.133, 0.199], [2.907, 7.541, 5.34], [6.34, 7.887, 1.092], [10.288, 7.322, 10.026], [10.314, 5.491, 3.495], [4.848, 8.863, 4.441], [5.371, 7.358, 6.406], [1.057, 0.568, 3.954], [5.204, 9.693, 8.369], [4.268, 3.189, 4.859], [9.649, 6.649, 5.482], [5.819, 6.203, 8.681], [6.836, 10.293, 2.301], [4.302, 3.304, 8.62], [5.432, 4.834, 6.498], [7.703, 1.567, 3.678], [4.219, 2.727, 0.391], [0.688, 4.584, 1.322]], "Si": [[6.368, 9.54, 0.85], [10.362, 8.363, 0.605], [5.12, 3.897, 1.147], [4.538, 7.367, 5.004], [9.391, 2.496, 0.944], [9.782, 6.945, 7.112], [10.603, 4.117, 2.646], [8.86, 10.535, 9.956], [2.092, 6.463, 6.405], [9.966, 1.098, 7.542], [8.542, 2.892, 9.378], [7.759, 7.673, 0.281], [1.086, 1.694, 2.694], [10.468, 10.632, 4.801], [4.54, 1.757, 5.706], [2.372, 0.453, 7.739], [0.74, 4.05, 10.514], [5.406, 4.438, 4.904], [2.384, 7.962, 1.742], [5.781, 2.613, 8.31], [4.883, 6.091, 7.383], [4.867, 0.042, 9.496], [6.661, 5.251, 9.682], [7.435, 3.155, 3.01], [7.764, 10.616, 3.691], [10.513, 5.277, 5.119], [9.708, 5.729, 9.688], [3.353, 2.551, 9.721]], "Y": [[10.042, 7.945, 3.582], [1.994, 7.357, 9.159], [2.77, 9.919, 5.006], [4.961, 1.132, 2.135], [1.285, 2.858, 5.675], [7.964, 2.448, 5.787], [1.2, 0.671, 10.532], [7.145, 9.449, 7.386]]}}, "structure_relaxed_by_dft": {"cubic_cell_side_angstrom": 10.716, "positions_angstrom": {"B": [[2.667, 10.514, 2.273], [0.995, 8.835, 6.705], [9.602, 4.077, 7.256], [5.572, 10.085, 4.699], [3.963, 5.76, 2.833]], "N": [[2.854, 9.319, 2.737], [4.703, 5.904, 4.088], [2.035, 9.515, 7.443], [8.007, 6.132, 10.222], [2.563, 1.083, 1.922], [6.93, 3.977, 4.37], [6.95, 10.047, 5.065], [10.284, 9.837, 10.616], [6.274, 2.943, 1.812], [8.848, 0.028, 8.249], [8.991, 3.479, 2.28], [2.96, 1.295, 6.375], [3.223, 6.227, 7.632], [9.318, 2.722, 7.874], [7.604, 9.309, 10.363], [0.929, 3.158, 3.509], [9.761, 3.937, 5.84], [1.761, 2.847, 10.002], [7.018, 3.669, 9.01], [10.021, 1.118, 5.863], [5.013, 10.376, 0.421], [9.66, 3.845, 10.322], [4.734, 0.524, 4.504], [3.274, 0.799, 9.21], [9.351, 10.088, 3.619], [1.366, 5.182, 5.607], [0.481, 9.206, 5.398], [8.59, 1.51, 10.475], [0.687, 7.921, 1.877], [5.88, 2.039, 6.715], [9.546, 5.38, 7.946], [0.74, 7.418, 7.163], [0.053, 1.639, 1.401]], "O": [[5.558, 5.072, 0.141], [0.813, 5.386, 9.593], [4.062, 4.563, 2.172], [8.639, 7.939, 7.545], [5.897, 1.303, 9.269], [0.803, 1.031, 8.165], [8.931, 7.832, 1.439], [3.171, 6.734, 2.317], [2.653, 8.373, 0.172], [2.898, 7.529, 5.315], [6.313, 7.85, 1.113], [10.276, 7.266, 10.044], [10.276, 5.495, 3.496], [4.857, 8.858, 4.42], [5.37, 7.362, 6.371], [1.074, 0.619, 3.988], [5.194, 9.651, 8.357], [4.251, 3.189, 4.83], [9.603, 6.634, 5.494], [5.845, 6.208, 8.632], [6.82, 10.256, 2.301], [4.287, 3.304, 8.612], [5.393, 4.839, 6.466], [7.67, 1.57, 3.641], [4.223, 2.695, 0.388], [0.684, 4.596, 1.296]], "Si": [[6.346, 9.503, 0.854], [10.349, 8.318, 0.632], [5.1, 3.894, 1.123], [4.53, 7.364, 4.97], [9.401, 2.451, 0.953], [9.755, 6.919, 7.126], [10.593, 4.141, 2.628], [8.846, 10.489, 9.942], [2.083, 6.454, 6.395], [9.945, 1.077, 7.542], [8.519, 2.866, 9.373], [7.736, 7.633, 0.3], [1.11, 1.711, 2.693], [10.458, 10.617, 4.786], [4.524, 1.77, 5.701], [2.359, 0.446, 7.733], [0.749, 4.033, 10.476], [5.385, 4.445, 4.87], [2.363, 8.021, 1.733], [5.766, 2.61, 8.302], [4.876, 6.103, 7.357], [4.862, 0.028, 9.483], [6.64, 5.24, 9.657], [7.433, 3.173, 2.979], [7.771, 10.602, 3.668], [10.475, 5.267, 5.121], [9.688, 5.688, 9.68], [3.345, 2.527, 9.707]], "Y": [[9.986, 7.92, 3.594], [1.978, 7.368, 9.147], [2.773, 9.909, 5.021], [4.978, 1.142, 2.144], [1.268, 2.835, 5.638], [7.942, 2.422, 5.761], [1.258, 0.565, 10.566], [7.132, 9.42, 7.37]]}}, "notes_on_the_results": {"known_limit": "Over the 6 cells of amorphous Si₇₀Y₁₈B₁₂ oxynitride with 57% N, 3 of the 30 B atoms have only two neighbours. The learned potential's fast quench often leaves such atoms, so boron's coordination here, and the properties that depend on it, needn't be a real glass's."}, "run_times": ["melt and quench on the learned potential PET-MAD-S 1.6 (with VASP's single points, to correct its pressure), 6 runs (100 atoms): 3,390 to 6,471 s each on 4 vCPUs (AMD EPYC, Intel Xeon).", "r²SCAN+rVV10 relaxation in VASP, 6 runs (100 atoms): 322 to 657 s each on 16 vCPUs (AMD EPYC).", "r²SCAN response to a field in VASP, 4 runs (100 atoms): 961 to 2,166 s each on 16 vCPUs (AMD EPYC).", "r²SCAN+rVV10 force constants in VASP, 4 runs (100 atoms): 483 to 592 s each on 16 vCPUs (AMD EPYC).", "r²SCAN+rVV10 elastic constants in VASP, 6 runs (100 atoms): 577 to 1,160 s each on 16 vCPUs (AMD EPYC, Intel Xeon).", "HSE06 levels in VASP, 4 runs (100 atoms): 146 to 222 s each on 16 vCPUs (AMD EPYC).", "r²SCAN optical spectrum in VASP, 4 runs (100 atoms): 390 to 806 s each on 16 vCPUs (AMD EPYC)."]}